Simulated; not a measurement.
{"formula": "MgSiF6", "space_group": "R-3", "property": "lattice thermal conductivity", "of": {"temperature_K": 600}, "method": {"name": "the phonons' Boltzmann equation with three-phonon, four-phonon and isotope scattering, and wave-like tunnelling between branches, on forces from r²SCAN", "program": "The DFT code, phono3py 4.13 and FourPhonon 1.3, with our own scripts for the force constants", "known_error": "In our test of r²SCAN near 300 K on 44 crystals that are bonded in three dimensions, it lay typically 13% above single crystals' measured values and 50% above polycrystals', and one in ten was off by a factor of 2."}, "notes": ["The crystal is taken as perfectly ordered, and any mixing of its elements on one kind of site, as in a solid solution, would usually lower the conductivity, and greatly if their masses differ widely.", "The conductivity is a mean over directions, for the perfect lattice as it is at 0 K, whether or not that survives to this temperature.", "The force constants were fitted to the forces in 170 randomly displaced supercells, with Born charges found by perturbation theory with r²SCAN.", "The strongest bonds set the cubic forces' share, which says little of a loosely held atom.", "The carriers' medians are weighted by the heat that each mode carries, and that of the free path needn't be the product of the other two. These medians follow whichever modes still carry the heat, so more scattering can raise them.", "Branches are counted from the lowest at each wavevector.", "The phonons' mesh has 1,089 wavevectors, and a listed mode's share of the heat is that of all its equivalent wavevectors together. The modes nearest Γ also stand for the longer waves that the mesh misses, so their shares, and those of the lowest frequencies, depend on the mesh. The four-phonon rates are sampled at random, so the lifetime and share of a mode that is scattered mostly that way can be far off.", "Tunnelling between branches is in the conductivity, and is left out of the shares of the heat and of the medians.", "Wavevectors q are in the reciprocal axes of the conventional cell.", "The remaining notes are on the crystal's structure and ground state.", "The gap of a halide in r²SCAN is typically 25 to 35% too narrow, by our tests."], "structure": {"cell": {"a": 4.945, "c": 12.714}, "sites": [["Mg", "3a", 0, 0, 0], ["Si", "3b", 0, 0, 0.5], ["F", "18f", 0.0287, 0.4235, 0.2434]], "relaxed_in": "r²SCAN", "starting_structure": "a calculated one, made by putting other elements into a structure from the Materials Project or the Crystallography Open Database and relaxing it with the learned potential PET-OMat"}, "values": {"conductivity_W_per_m_K": 3.3, "conductivity_by_axis_W_per_m_K": {"a": 3.0, "b": 3.0, "c": 3.9}, "isotopically_pure_conductivity_W_per_m_K": 3.3, "conductivity_in_100_nm_grains_W_per_m_K": 2.9, "conductivity_by_axis_within_one_100_nm_grain_W_per_m_K": {"a": 2.7, "b": 2.7, "c": 3.4}, "frequency_below_which_heat_is_carried_in_100_nm_grains_cm-1": {"50%": 89, "90%": 482}, "percent_of_heat_by_the_lowest_three_branches_in_100_nm_grains": 73, "lattice_thermal_diffusivity_mm2_per_s": 0.98, "isochoric_heat_capacity_MJ_per_m3_K": 3.38, "heat_carriers": {"median_free_path_nm": 9.5, "median_speed_km_per_s": 3.2, "median_lifetime_ps": 2.8, "percent_of_heat_capacity_that_carries_half_the_heat": 1.4}, "frequency_below_which_heat_is_carried_cm-1": {"50%": 83, "90%": 401}, "percent_of_heat_by_frequency_cm-1": {"0 to 100": 64, "100 to 200": 20, "200 to 300": 3, "300 to 400": 4, "400 to 500": 3, "500 to 600": 3, "over 600": 4}, "percent_of_heat_by_branch": {"1": 31, "2": 30, "3": 15, "4": 2, "5": 3, "6": 2, "7 to 24": 17}, "modes_that_carry_the_most_heat": [{"branch": 2, "at": "q = (1/11, 0, 0)", "equivalent_wavevectors": 6, "frequency_cm-1": 30, "speed_km_per_s": 5.2, "lifetime_ps": 8.5, "percent_of_heat": 3.3}, {"branch": 1, "at": "q = (1/11, 0, 0)", "equivalent_wavevectors": 6, "frequency_cm-1": 25, "speed_km_per_s": 4.6, "lifetime_ps": 10, "percent_of_heat": 3.2}, {"branch": 2, "at": "q = (0, 1/11, 1/3)", "equivalent_wavevectors": 6, "frequency_cm-1": 41, "speed_km_per_s": 4.5, "lifetime_ps": 8.1, "percent_of_heat": 2.5}, {"branch": 3, "at": "q = (1/11, 0, 0)", "equivalent_wavevectors": 6, "frequency_cm-1": 39, "speed_km_per_s": 6.2, "lifetime_ps": 4.1, "percent_of_heat": 2.3}, {"branch": 3, "at": "q = (0, 0, 1/3)", "equivalent_wavevectors": 2, "frequency_cm-1": 54, "speed_km_per_s": 5.9, "lifetime_ps": 9.3, "percent_of_heat": 2.3}, {"branch": 3, "at": "q = (1/11, 0, 1/3)", "equivalent_wavevectors": 6, "frequency_cm-1": 65, "speed_km_per_s": 5.5, "lifetime_ps": 3.9, "percent_of_heat": 1.8}, {"branch": 1, "at": "q = (1/11, 0, 1/3)", "equivalent_wavevectors": 6, "frequency_cm-1": 33, "speed_km_per_s": 3.0, "lifetime_ps": 11, "percent_of_heat": 1.5}, {"branch": 1, "at": "q = (0, 1/11, 1/3)", "equivalent_wavevectors": 6, "frequency_cm-1": 35, "speed_km_per_s": 3.3, "lifetime_ps": 8.8, "percent_of_heat": 1.5}], "heat_capacity_weighted_anharmonic_linewidth_percent_of_frequency": 3.8, "that_linewidth_without_four_phonon_scattering_percent": 2.4, "cubic_forces_at_classical_thermal_displacements_percent_of_harmonic": 19, "four_phonon_percent_of_heat_carrying_phonons_scattering": 37, "tunnelling_percent_of_conductivity": 14}, "ground_state": {"method": "r²SCAN", "program": "dft", "energy_above_hull_meV_per_atom": 0, "magnetic_order": "none"}, "notes_on_the_results": {"notes": ["The conductivity would be 85% higher without four-phonon scattering, and 1% lower in the relaxation-time approximation. The rise without four-phonon scattering is more than those collisions' share suggests, partly since it rests on modes with little other scattering, which are sampled coarsely.", "Our own correction for the longest sound waves, which phono3py's mesh samples poorly, gives 8% of the conductivity.", "The grains' walls are taken to scatter every phonon. The conductivity in grains includes 0.46 W/(m K) of tunnelling, which was calculated again with the walls' scattering added to the modes' widths. The values by axis within one grain include tunnelling.", "Tunnelling isn't calculated again for the mean values without four-phonon scattering and with one isotope of each element, but is held at 0.46 W/(m K).", "By the fitted force constants, the lowest optical mode at Γ is 107 cm⁻¹, with 100% of its kinetic energy on F; and the lowest mode of the waves that double the cell, at q = (0, 1/2, 1), is 98 cm⁻¹, moving the atoms mostly perpendicular to c, with 66% of its kinetic energy on F, 19% on Si and 14% on Mg. A mode can be low because its atoms are heavy, so these shares needn't show which atom is held most loosely.", "A separate calculation of its harmonic spectrum, by frozen waves, found no imaginary mode at its own wavevectors."]}, "run_times": {"this_property": ["Drawing of randomly displaced supercells: 1 s on 4 vCPUs (Intel Xeon).", "r²SCAN single point, 174 runs: from 6 s (24 atoms, 12 k-points) to 19 s (40 atoms, 12 k-points) on 4 vCPUs (AMD EPYC), summing to 36 min.", "r²SCAN DFPT permittivity and Born charges with their ground state (8 atoms, 100 k-points, further k-points of its own for the field's response): 12 s on 4 vCPUs (AMD EPYC).", "phono3py and FourPhonon, phonon Boltzmann transport with three-phonon scattering and randomly sampled four-phonon processes, after a fit of force constants to given forces (8 atoms, 1,089 three-phonon q-points): 3.0 min on 16 vCPUs (AMD EPYC).", "Together these used 3.2 vCPU-hours."]}}